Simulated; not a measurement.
{"material": "amorphous SiO₂/largely crystalline HfO₂ with an oxide layer of 50% Gd and 50% Ta", "family": "dipole layers between amorphous silica and largely crystalline hafnia", "design": {"dopant": "Gd", "codopant": "Ta", "share": 50}, "added_cations_1e14_per_cm2": {"Gd": 3.63, "Ta": 3.63}, "method": "Learned potentials made this structure. NEP89 quenched the two films, and PET-MAD relaxed them, and then, with every mass set to 25 u, melted the middle of the stack at 5000 K, held it at 3200 K for 4.5 ps, cooled it to 1400 K in 9 ps and then to 100 K, and relaxed it. r²SCAN in VASP at 420 eV (PAW, Γ point, dipole correction) then relaxed it for up to 12 steps, towards 0.12 eV/Å. Atoms tagged 0 stayed where the potentials put them, and those tagged 2 moved as one body. A threshold shift is the vacuum step of a blank, which is the same stack with a layer of HfO₂, less this stack's. The learned potential is poor for open 4f shells, so it melted Y in place of Gd, and only the DFT relaxation tells the two apart. There Gd is trivalent, with its 4f electrons held in the core, so their levels are left out of the gap. Our DFT code has no PAW file of Eu, Gd or Yb with 4f in the core, so VASP calculated these cells. The undoped ones are our DFT code's.", "check_against_measurements": "This method missed its check: for six elements, differences between mean shifts were 0.32 V off, where 0.25 was allowed and predicting no change gives 0.44. That supports a large change's direction, and not its size. The other quantities are unchecked. Measured with Gd alone, in other stacks: about −0.35 V from a cap of unknown dose, though +0.11 V without the gate's silicon overlayer (Caraveo-Frescas et al., Applied Physics Letters, 2012).", "limits": "There is no silicon channel, gate metal or fixed charge, and the layer was put at the interface by hand. The potentials have no explicit long-range electrostatics. PET-MAD's energies favour large dipoles more than r²SCAN's do, so it probably exaggerates differences between layers. The slab's free faces can set its gap. The melt's height is fixed by an assumed volume for each oxide, which the added thickness mostly repeats.", "note": "This is one small glass. Its step scatters from glass to glass by 0.6 to 1.2 V, depending on the layer, so only the mean of many is a prediction. A state's shares are of its weight inside VASP's PAW spheres, and another division would give other shares.", "zero_of_the_shifts": "The blank only adds HfO₂ to HfO₂, which should shift nothing, yet its vacuum step lies 0.26 ± 0.05 V from that of the stack with no layer, for an unknown cause. So the zero of these shifts is unsure by about that much, and those from the blank were mostly more negative than the measured ones. This layer's mean shift is negative from the blank and positive from the stack with no layer, so the calculation doesn't show which way it moves a threshold.", "threshold_shift_of_all_cells_V": {"mean": -0.164, "standard_error": 0.07, "cells": 128, "mean_from_the_stack_with_no_layer": 0.1}, "r2SCAN": {"vacuum_step_hafnia_less_silica_eV": -1.709, "slab_gap_eV": 3.901, "highest_filled_state_shares": {"O": 0.94, "Si": 0.0, "Hf": 0.02, "Ta": 0.0, "Gd": 0.03}, "lowest_empty_state_shares": {"O": 0.15, "Si": 0.0, "Hf": 0.85, "Ta": 0.0, "Gd": 0.0}, "threshold_shift_V": 0.314, "largest_force_left_eV_per_angstrom": 0.355, "dopants": {"Gd": {"effective_coordination_number": 5.56, "oxygen_bond_angstrom": 2.297, "share_of_its_oxygens_on_Si": 0.1, "share_of_its_oxygens_on_Hf": 0.6}, "Ta": {"effective_coordination_number": 4.33, "oxygen_bond_angstrom": 1.9, "share_of_its_oxygens_on_Si": 0.17, "share_of_its_oxygens_on_Hf": 0.44}}, "Si_O_Si_bridges": 44, "oxygens_on_one_Si": 9, "O_O_bonds": 0}, "structure_from_the_learned_potentials": {"cell_angstrom": [10.5, 10.5, 30.0], "elements": "O O Si O Si O O O O O Si Si O O O O O O O Si O O Si O O O O O Si O O O O Si O Si O Si O O Si O O O Si O O O Si O Si Si Si Si Si O O O O O O O O O Si Si Si Si O Si O Si O O O Hf O O O O O O O Hf Hf O O O O O Hf Hf O O O O O O Hf Hf O O Hf O Hf O O Hf Hf O Hf Hf O O Hf O Hf O O Hf O O O O O O Hf O Hf O O Hf O O O Hf O Hf Hf O O Hf Hf O O O O Ta Gd O O O O O O Ta O Gd O Ta Gd Ta O O O O Gd O", "tags": "111011001000011111000100110010101011101010011011010000000011000001111111212212121112222111212211112111111221122112221222212122221122111211222112111111111111111111111111", "positions_angstrom": [[2.386, 3.474, 11.977], [10.196, 4.726, 9.719], [2.172, 0.595, 9.715], [2.556, 7.418, 8.91], [1.346, 2.218, 12.027], [8.676, 1.575, 13.899], [2.048, 0.667, 8.083], [3.734, 3.728, 6.149], [1.687, 9.567, 10.024], [0.396, 8.59, 7.865], [4.088, 7.032, 8.56], [5.14, 9.681, 7.03], [4.251, 5.845, 7.472], [1.915, 1.103, 13.001], [5.234, 0.094, 12.224], [7.701, 3.593, 12.606], [0.168, 7.362, 10.1], [0.796, 5.587, 11.91], [7.866, 5.01, 7.76], [4.957, 4.532, 6.834], [5.914, 10.472, 8.232], [8.323, 10.433, 9.366], [1.022, 4.642, 8.723], [4.654, 8.32, 7.77], [6.341, 1.296, 10.26], [6.311, 8.956, 10.362], [7.579, 8.41, 8.061], [7.849, 2.363, 8.5], [8.88, 2.465, 12.548], [9.134, 9.117, 5.988], [10.438, 2.894, 12.554], [1.551, 3.405, 7.811], [7.019, 4.134, 10.161], [1.189, 8.236, 9.213], [7.418, 9.009, 12.678], [10.188, 5.982, 10.801], [5.039, 7.903, 12.284], [7.139, 3.821, 8.58], [3.346, 5.946, 11.956], [9.204, 5.132, 5.617], [2.204, 4.963, 11.422], [6.347, 9.361, 5.955], [3.873, 10.435, 6.357], [2.237, 4.916, 9.774], [5.981, 9.174, 11.934], [7.524, 7.031, 5.874], [5.881, 5.42, 12.083], [1.192, 1.64, 10.486], [2.306, 0.413, 6.499], [3.681, 0.992, 10.28], [7.704, 5.474, 6.212], [7.001, 9.549, 9.055], [0.225, 5.644, 6.005], [2.143, 3.384, 6.269], [7.676, 8.526, 6.436], [5.615, 3.677, 8.051], [6.231, 4.824, 5.805], [2.024, 1.841, 5.766], [4.873, 6.631, 9.915], [8.744, 1.751, 11.109], [0.423, 7.21, 5.549], [0.58, 5.734, 7.599], [1.295, 9.807, 5.834], [1.266, 4.502, 5.44], [0.193, 8.676, 6.274], [4.79, 6.488, 11.536], [6.428, 3.958, 11.658], [7.88, 1.411, 9.814], [8.784, 6.278, 11.553], [10.412, 6.964, 19.73], [5.208, 2.841, 11.793], [5.017, 1.332, 11.153], [9.118, 6.942, 22.725], [7.018, 2.736, 20.784], [7.368, 9.694, 24.498], [5.621, 8.406, 24.119], [3.867, 0.333, 20.85], [2.122, 4.422, 22.535], [5.191, 10.389, 18.651], [3.872, 2.012, 24.557], [8.868, 7.724, 20.016], [10.083, 2.682, 17.345], [2.026, 3.081, 15.48], [9.124, 3.163, 24.123], [0.37, 0.578, 23.024], [5.626, 4.414, 22.538], [0.374, 2.012, 24.552], [5.878, 7.531, 20.062], [8.873, 8.816, 15.918], [7.893, 3.721, 18.482], [9.119, 8.406, 24.117], [8.783, 3.727, 20.4], [3.865, 9.696, 24.493], [7.369, 7.254, 24.545], [2.548, 5.392, 18.713], [9.052, 1.692, 19.814], [3.912, 5.504, 20.934], [0.648, 5.887, 20.818], [7.37, 5.823, 23.019], [4.294, 9.552, 16.745], [7.343, 5.336, 20.846], [5.433, 2.714, 18.536], [5.418, 9.393, 20.437], [0.384, 3.261, 20.222], [7.418, 6.572, 19.102], [3.867, 7.256, 24.545], [3.87, 4.451, 24.491], [2.124, 4.311, 20.355], [2.074, 9.608, 20.488], [0.365, 9.697, 24.489], [3.868, 5.825, 23.019], [4.059, 6.689, 19.16], [7.297, 10.269, 20.574], [7.374, 2.01, 24.56], [3.87, 0.578, 23.031], [0.372, 4.453, 24.486], [9.354, 4.649, 17.185], [5.624, 9.664, 22.54], [2.12, 6.944, 22.721], [5.624, 3.16, 24.125], [2.123, 1.692, 22.737], [7.162, 8.281, 17.997], [5.62, 6.938, 22.728], [3.717, 2.983, 20.416], [2.117, 9.668, 22.535], [9.122, 4.417, 22.535], [2.123, 3.164, 24.121], [5.623, 1.689, 22.744], [0.374, 1.605, 18.926], [5.845, 9.017, 15.618], [9.12, 1.692, 22.739], [7.371, 0.575, 23.032], [5.624, 5.348, 18.793], [0.454, 0.438, 20.917], [0.47, 7.456, 18.282], [2.119, 8.408, 24.114], [9.922, 10.227, 18.495], [5.528, 4.01, 20.429], [0.369, 5.827, 23.013], [7.374, 4.45, 24.493], [9.114, 9.667, 22.538], [9.313, 9.718, 20.344], [3.78, 1.515, 18.829], [0.37, 7.257, 24.541], [0.69, 5.177, 16.606], [9.417, 5.549, 19.116], [3.53, 8.29, 20.294], [9.036, 1.783, 15.764], [7.171, 1.351, 18.83], [0.504, 8.388, 20.594], [3.837, 1.084, 16.789], [2.468, 9.432, 15.932], [10.043, 7.948, 13.602], [7.538, 6.765, 14.543], [8.297, 3.633, 15.767], [8.471, 7.45, 13.061], [7.652, 6.002, 17.039], [6.142, 4.158, 16.959], [4.082, 4.676, 16.465], [7.322, 7.949, 16.15], [2.151, 0.989, 15.087], [2.314, 4.207, 16.867], [4.074, 7.816, 17.594], [0.1, 0.645, 15.828], [2.061, 0.268, 18.815], [7.662, 1.062, 16.694], [0.375, 9.014, 16.788], [2.171, 2.858, 18.326]]}, "structure_after_r2SCAN": {"cell_angstrom": [10.5, 10.5, 30.0], "elements": "O O Si O Si O O O O O Si Si O O O O O O O Si O O Si O O O O O Si O O O O Si O Si O Si O O Si O O O Si O O O Si O Si Si Si Si Si O O O O O O O O O Si Si Si Si O Si O Si O O O Hf O O O O O O O Hf Hf O O O O O Hf Hf O O O O O O Hf Hf O O Hf O Hf O O Hf Hf O Hf Hf O O Hf O Hf O O Hf O O O O O O Hf O Hf O O Hf O O O Hf O Hf Hf O O Hf Hf O O O O Ta Gd O O O O O O Ta O Gd O Ta Gd Ta O O O O Gd O", "tags": "111011001000011111000100110010101011101010011011010000000011000001111111212212121112222111212211112111111221122112221222212122221122111211222112111111111111111111111111", "positions_angstrom": [[2.327, 3.426, 12.008], [10.198, 4.757, 9.748], [2.162, 0.603, 9.713], [2.556, 7.418, 8.91], [1.282, 2.173, 12.007], [8.468, 1.383, 13.741], [2.048, 0.667, 8.083], [3.734, 3.728, 6.149], [1.682, 9.573, 10.021], [0.396, 8.59, 7.865], [4.088, 7.032, 8.56], [5.14, 9.681, 7.03], [4.251, 5.845, 7.472], [1.803, 0.97, 12.899], [5.268, 0.081, 12.217], [7.706, 3.587, 12.592], [0.184, 7.374, 10.135], [0.81, 5.586, 11.946], [7.866, 5.01, 7.76], [4.957, 4.532, 6.834], [5.914, 10.472, 8.232], [8.328, 10.427, 9.351], [1.022, 4.642, 8.723], [4.654, 8.32, 7.77], [6.341, 1.296, 10.246], [6.358, 8.955, 10.387], [7.579, 8.41, 8.061], [7.849, 2.363, 8.5], [8.826, 2.405, 12.527], [9.134, 9.117, 5.988], [10.381, 2.826, 12.585], [1.551, 3.405, 7.811], [7.021, 4.143, 10.156], [1.189, 8.236, 9.213], [7.375, 8.898, 12.778], [10.196, 6.003, 10.848], [4.99, 7.898, 12.267], [7.139, 3.821, 8.58], [3.364, 5.877, 11.977], [9.204, 5.132, 5.617], [2.198, 4.922, 11.446], [6.347, 9.361, 5.955], [3.873, 10.435, 6.357], [2.229, 4.891, 9.797], [5.982, 9.14, 11.949], [7.524, 7.031, 5.874], [5.89, 5.419, 12.067], [1.167, 1.671, 10.434], [2.306, 0.413, 6.499], [3.673, 0.986, 10.295], [7.704, 5.474, 6.212], [7.001, 9.549, 9.055], [0.225, 5.644, 6.005], [2.143, 3.384, 6.269], [7.676, 8.526, 6.436], [5.615, 3.677, 8.051], [6.231, 4.824, 5.805], [2.024, 1.841, 5.766], [4.861, 6.627, 9.917], [8.749, 1.752, 11.064], [0.423, 7.21, 5.549], [0.58, 5.734, 7.599], [1.295, 9.807, 5.834], [1.266, 4.502, 5.44], [0.193, 8.676, 6.274], [4.781, 6.471, 11.532], [6.434, 3.956, 11.649], [7.878, 1.401, 9.789], [8.835, 6.333, 11.68], [9.517, 6.474, 19.599], [5.215, 2.834, 11.796], [5.022, 1.321, 11.15], [8.208, 6.411, 22.561], [6.129, 2.253, 20.628], [6.458, 9.163, 24.334], [4.711, 7.874, 23.954], [2.955, -0.18, 20.703], [1.213, 3.891, 22.371], [4.299, 9.884, 18.527], [2.962, 1.481, 24.393], [7.962, 7.217, 19.87], [9.21, 2.276, 17.262], [1.012, 2.59, 15.408], [8.215, 2.632, 23.959], [-0.54, 0.047, 22.86], [4.716, 3.882, 22.374], [-0.536, 1.481, 24.388], [4.985, 7.046, 19.892], [7.961, 8.545, 15.791], [7.006, 3.262, 18.333], [8.209, 7.875, 23.953], [7.89, 3.223, 20.244], [2.956, 9.165, 24.328], [6.46, 6.723, 24.381], [1.654, 4.892, 18.585], [8.164, 1.229, 19.683], [3.012, 5.0, 20.782], [-0.27, 5.368, 20.677], [6.46, 5.292, 22.854], [3.494, 9.027, 16.613], [6.433, 4.847, 20.686], [4.541, 2.214, 18.419], [4.506, 8.895, 20.298], [-0.503, 2.759, 20.062], [6.508, 6.07, 18.961], [2.957, 6.725, 24.38], [2.96, 3.92, 24.326], [1.225, 3.792, 20.21], [1.163, 9.091, 20.34], [-0.544, 9.166, 24.325], [2.959, 5.294, 22.854], [3.177, 6.188, 19.034], [6.392, 9.747, 20.429], [6.464, 1.479, 24.395], [2.961, 0.047, 22.866], [-0.538, 3.922, 24.322], [8.471, 4.228, 17.044], [4.714, 9.133, 22.376], [1.211, 6.413, 22.556], [4.715, 2.629, 23.961], [1.213, 1.161, 22.572], [6.315, 7.813, 17.862], [4.71, 6.407, 22.564], [2.824, 2.485, 20.277], [1.208, 9.137, 22.37], [8.212, 3.886, 22.371], [1.213, 2.633, 23.957], [4.713, 1.158, 22.579], [-0.527, 1.076, 18.785], [5.006, 8.461, 15.44], [8.211, 1.161, 22.575], [6.462, 0.044, 22.867], [4.726, 4.85, 18.632], [-0.446, -0.076, 20.761], [-0.375, 6.98, 18.171], [1.209, 7.877, 23.95], [8.978, 9.752, 18.387], [4.636, 3.504, 20.271], [-0.541, 5.296, 22.849], [6.465, 3.919, 24.329], [8.204, 9.136, 22.374], [8.404, 9.195, 20.202], [2.885, 1.018, 18.701], [-0.539, 6.726, 24.376], [-0.208, 4.76, 16.462], [8.519, 5.079, 18.96], [2.626, 7.79, 20.133], [8.324, 1.386, 15.671], [6.311, 0.824, 18.621], [-0.411, 7.884, 20.488], [3.036, 0.585, 16.666], [1.721, 8.936, 15.792], [9.829, 7.704, 14.204], [7.19, 6.424, 14.419], [7.51, 3.212, 15.608], [8.351, 7.315, 13.277], [6.754, 5.541, 16.876], [5.254, 3.622, 16.784], [3.16, 4.174, 16.299], [6.526, 7.496, 16.023], [1.427, 0.522, 14.976], [1.395, 3.75, 16.75], [3.235, 7.314, 17.473], [-0.645, 0.195, 15.863], [1.175, -0.224, 18.689], [6.812, 0.69, 16.428], [-0.405, 8.46, 16.532], [1.292, 2.358, 18.2]]}, "run_times": ["melt and quench of 2 cells with the learned potential PET-MAD, 64 runs (168 atoms): 2,312 to 5,656 s each on 4 vCPUs (AMD EPYC, Intel Xeon).", "r²SCAN relaxation in VASP, 128 runs (168 atoms): 1,260 to 5,704 s each on 16 vCPUs (AMD EPYC, Intel Xeon).", "HSE06 single point in VASP, 4 runs (168 atoms): 2,047 to 4,325 s each on 16 vCPUs (AMD EPYC)."]}